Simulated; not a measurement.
{"subject": "A step of wet etching: the Ga–As bond of Ga(OH)₂(H₂O)–AsH₂, attacked in water by Cl₂, as an oxidant, with 3 further water molecules", "context": "The cluster is a free molecule that stands for one site of GaAs, with no lattice to hold it. A metal starts with at most four neighbours here, fewer than it has in many solids, and so may react far more easily than its film. Its levels include its uptake of water, which is taken to be fast, so they aren't like for like with a nonmetal's. It can take up only the case's own few waters, which it shares with any second metal, so it may still have too few. The etchant is met in HCl with an oxidant. Clusters and etchants are crossed systematically, so this needn't be a workable etch, and one step's rate isn't a film's etch rate.", "cluster_smiles": "[OH][Ga:1]([OH])(<-[OH2])[AsH2:2]", "etchant_smiles": "[Cl:3][Cl:4]", "numbered_atoms": "1 is the centre, 2 leaves it, and 3 or an atom like it attacks, and parts from 4. Protons on N, O, S and halogens are free to move, so the names are of the starting forms.", "total_charge": 0, "method": {"search": "A learned potential (OrbMol-v2), with a correction for the solvent that we fitted to DFT, searched at random for the complexes, intermediates and saddles, with protons passing directly or by way of the other molecules. It kept only paths on which the named etchant breaks the named bond, though a water may bind the centre too, and which leave the cluster's other bonds whole. So an attack by another of the molecules, on another bond or on a capping group may be faster. Most of that search ran on a quicker network that we taught to copy the potential, which then refined the lowest. A second search tried more of the waters on each metal, and other ways of sharing them and their protons, at the minima and saddles of the likelier paths, and a third did so again at those that then seemed to decide the barrier. DFT converged those that seemed clearly lower, and ωB97M-V chose among them. B3LYP-D4 binds each of a metal's ligands about 10 kJ/mol more weakly than ωB97M-V. That, and its liking for H₃O⁺, were then allowed for in choosing those forms, the paths and the side wells. All structures are closed shells, so no path by way of radicals, or of the solid's own electrons and holes, was searched.", "structures_and_vibrations": "B3LYP-D4 in PySCF, in a C-PCM continuum of water with SMD's radii (but at least 2 Å for metals), then converged the lowest candidates, followed each saddle downhill to both its ends by relaxations in short steps, and gave the vibrations, by differences of its forces. Its basis is def2-SVP on H to F, and def2-TZVP on heavier atoms without the main groups' f functions, with diffuse functions on N, chalcogens and halogens. Every structure, vibration and energy here is from DFT or beyond. ", "energies": "Final energies are single points by PySCF, in the def2-TZVPD basis with density fitting, in SMD's continuum of water at 25 °C, with SMD18's radii for Br and I and at least 2 Å for each metal. Elements past Kr have def2's scalar-relativistic core potentials, and there is no other relativity, no spin–orbit coupling and no counterpoise correction. The second continuum is C-PCM, with 1.2 times the van der Waals radii (1.32 Å for H, and at least 2.4 Å for metals) and no surface tensions. The values in a vacuum are on the same structures. There most ions with two or more negative charges don't bind their last electrons, which only the basis holds in. CCSD(T) is a composite estimate of its basis limit in a vacuum, with ωB97M-V's solvation energy added: Hartree–Fock in quadruple zeta, MP2's correlation extrapolated from triple and quadruple zeta (both by PySCF), and Psi4's DLPNO-CCSD(T) less its local MP2 in triple zeta, with its normal cut-offs, but for a tight one on pairs and looser ones on triples. The bases are jun-cc-pV(n+d)Z for H, B to F and Al to Cl, cc-pwCVnZ for the d block, and aug-cc-pwCVnZ less its highest diffuse shell for the heavier p block, with core potentials from Cu on. The d block's outer cores and the heavier p block's d shells are correlated, and other cores are frozen. On 14 small reactions of ours, the local approximation was 0.014 eV (0.6% of their mean size) from canonical CCSD(T) on average, and at most 0.04 eV (3%), and bound every complex a little too weakly.", "charges_and_bond_orders": "Charges, Wiberg's bond orders (both in intrinsic atomic orbitals) and frontier levels are ωB97M-V's in SMD. Atoms are numbered by their lines in that point's own structure, and angles are in degrees.", "free_energies": "A free energy adds to each method's energy the zero-point and thermal terms of a rigid rotor and harmonic oscillator, with Grimme's free-rotor entropy for soft modes, at 1 mol/L. Each state is the lowest arrangement that was found for it, with no symmetry number or entropy of conformers, so values are for one bond. Changes of conformer and of hydrogen bonds, the moves of protons away from an intermediate's centre or within the reactants' and products' complexes, and a metal's uptake of water are all taken to be fast.", "barriers_and_rates": "The barrier is the largest rise in free energy along the path, from the separate reactants, their complex, or any intermediate that is reached before that rise's top. B3LYP-D4, with estimated thermal terms, judges which minima off the path are so reached. But where such a minimum seemed deep enough to raise the barrier, and its way in lay within about 30 kJ/mol of that top, ωB97M-V at 25 °C settles it for all methods. Every method's barrier is along the path that is lowest by ωB97M-V, which needn't be its own lowest. Rates are Eyring's, with no tunnelling or recrossing. The continuum is that of pure water at 25 °C at every temperature, which is a rough stand-in for a hot or concentrated bath, and its own entropy is counted in the energy. Bringing molecules together costs a gas's entropy here, so a barrier from the separate reactants probably grows too fast with temperature, by roughly 15 kJ/mol in 100 K, and these rates give no reliable activation energy."}, "known_errors": "These calculations missed their check against measurements, in every method. On 31 measured rates of molecules in water, ωB97M-V's barriers are 13 kJ/mol (17%) off on average, which is over a hundredfold in rate. It orders 49 of 53 clearly different pairs of molecules' rates rightly, but its differences are about as far off as the measured ones are large. Against 19 etch rates of Si, Ge and their compounds, each taken as one site's barrier, it's 27 kJ/mol (30%) off, and orders only 16 of 21 clear pairs rightly, so it doesn't predict selectivities. Its 22 activation energies are 30 kJ/mol (51%) too low on average. No molecule tested an oxidation, fluoride's attack on Si, or any bond of Si or Ge but Si–O, and nothing tested HfO₂, ZrO₂, a low-k film or any III–V compound but AlN. For metals, ωB97M-V's barriers are 15 kJ/mol (29%) too low on average for eight exchanges on dissolved Al and Ga. Against nine etch rates of metals' oxides they are 44 (54%) too low, and order only 8 of 14 clear pairs rightly. The products' complex is the lowest oxidised form that was found, which may lie further steps beyond the last saddle. In our own tests, three new searches in place of the one, with an earlier and less thorough way of following them up, moved 102 barriers by 4 kJ/mol (6%) on average, 13 of them by over 10, and by at most 26. Converging and vibrating the structures again in a triple-zeta basis on every atom moved 21 smaller cases' barriers by 1.2 kJ/mol (1.4%) on average, and by at most 4. The forces leave out the grid's response. Adding it, on a finer grid, moved 34 structures' free energies by 0.3 kJ/mol on average (0.4% of a typical barrier), and by at most 3.", "separate_reactants": {"about": "The zero of every level is the cluster alone at 1 mol/L, and the etchant together with its waters at 1 mol/L, each in the continuum. Its metal has taken up no more water there, so the other levels include any that it then binds.", "cluster": {"centre": "Ga2", "centre's_charge": 1.08, "centre's_neighbours": [{"atoms": "Ga2–As5", "group": "AsH₂, which leaves", "length_ang": 2.428, "bond_order": 0.95, "charge": -0.14}, {"atoms": "Ga2–O1", "group": "OH", "length_ang": 1.856, "bond_order": 0.68, "charge": -0.94, "hydrogen_bonds_accepted": 0, "angle_from_the_leaving_atom": 122}, {"atoms": "Ga2–O3", "group": "OH₂", "length_ang": 2.097, "bond_order": 0.33, "charge": -0.68, "hydrogen_bonds_accepted": 0, "angle_from_the_leaving_atom": 106}, {"atoms": "Ga2–O4", "group": "OH", "length_ang": 1.854, "bond_order": 0.68, "charge": -0.94, "hydrogen_bonds_accepted": 0, "angle_from_the_leaving_atom": 123}], "highest_filled_eV": -8.891, "lowest_empty_eV": 0.555}, "etchant_with_its_waters": {"molecules": "Cl₂ + 3 H₂O", "highest_filled_eV": -10.722, "imaginary_modes_counted_as_real_per_cm": ["30i"]}}, "mechanism": "oxidation in several steps", "lowest_path_found": [{"point": "the reactants' complex", "molecules": "AsGaH₆O₃ + Cl₂ + 3 H₂O", "free_energy_at_25_C_kJ_per_mol": {"ωB97M-V": 9.3, "PBE0-D3(BJ)": -2.6, "r²SCAN-D4": -6.8, "LC-ωPBE-D3(BJ)": 9.4, "ωB97M-V in C-PCM": -0.5}, "energy_without_thermal_terms_by_ωB97M-V_kJ_per_mol": -64.4, "centre": "Ga2", "centre's_charge": 1.06, "centre's_neighbours": [{"atoms": "Ga2–As5", "group": "AsH₂, which leaves", "length_ang": 2.425, "bond_order": 0.97, "charge": -0.12}, {"atoms": "Ga2–O1", "group": "OH", "length_ang": 1.869, "bond_order": 0.64, "charge": -0.88, "hydrogen_bonds_accepted": 1, "angle_from_the_leaving_atom": 123}, {"atoms": "Ga2–O3", "group": "OH", "length_ang": 1.897, "bond_order": 0.57, "charge": -0.84, "hydrogen_bonds_accepted": 1, "angle_from_the_leaving_atom": 118}, {"atoms": "Ga2–O4", "group": "OH₂", "length_ang": 1.994, "bond_order": 0.42, "charge": -0.71, "hydrogen_bonds_accepted": 0, "angle_from_the_leaving_atom": 109}]}, {"point": "held point 1", "what": "No lower saddle was found for this part, in which As5–Cl6 forms and Cl6–Cl7 breaks. In its place this is the structure relaxed with As5–Cl6 held apart, from which DFT falls to the bonded side when it's let go.", "force_left_on_that_bond_eV_per_ang": 0.12, "free_energy_at_25_C_kJ_per_mol": {"ωB97M-V": 7.1, "PBE0-D3(BJ)": 4.6, "r²SCAN-D4": 13.5, "LC-ωPBE-D3(BJ)": -0.1, "ωB97M-V in C-PCM": -4.1}, "energy_without_thermal_terms_by_ωB97M-V_kJ_per_mol": -61.8, "note": "By ωB97M-V, with the thermal terms, it lies under a neighbouring minimum, and so is no barrier from that side.", "centre": "Ga2", "centre's_charge": 1.08, "centre's_neighbours": [{"atoms": "Ga2–As5", "group": "AsH₂, which leaves", "length_ang": 2.423, "bond_order": 0.97, "charge": -0.14}, {"atoms": "Ga2–O1", "group": "OH", "length_ang": 1.874, "bond_order": 0.63, "charge": -0.89, "hydrogen_bonds_accepted": 1, "angle_from_the_leaving_atom": 116}, {"atoms": "Ga2–O3", "group": "OH", "length_ang": 1.879, "bond_order": 0.63, "charge": -0.9, "hydrogen_bonds_accepted": 1, "angle_from_the_leaving_atom": 124}, {"atoms": "Ga2–O4", "group": "OH₂", "length_ang": 2.009, "bond_order": 0.41, "charge": -0.72, "hydrogen_bonds_accepted": 0, "angle_from_the_leaving_atom": 108}], "other_changing_bonds": [{"atoms": "As5–Cl6", "length_ang": 4.156, "bond_order": 0}], "other_imaginary_modes_counted_as_real_per_cm": ["17i"]}, {"point": "intermediate 1", "what": "an intermediate with the bond whole, and no new group other than water on the metal, after the oxidant has split", "molecules": "AsGaH₆O₃Cl⁺ + Cl⁻ + 3 H₂O", "free_energy_at_25_C_kJ_per_mol": {"ωB97M-V": -197.2, "PBE0-D3(BJ)": -205.1, "r²SCAN-D4": -196.7, "LC-ωPBE-D3(BJ)": -218.2, "ωB97M-V in C-PCM": -176.0}, "energy_without_thermal_terms_by_ωB97M-V_kJ_per_mol": -275.9, "centre": "Ga2", "centre's_charge": 1.27, "centre's_neighbours": [{"atoms": "Ga2–As5", "group": "AsH₂(Cl), which leaves", "length_ang": 2.556, "bond_order": 0.58, "charge": 0.62}, {"atoms": "Ga2–O1", "group": "OH", "length_ang": 1.821, "bond_order": 0.74, "charge": -0.91, "hydrogen_bonds_accepted": 0, "angle_from_the_leaving_atom": 107}, {"atoms": "Ga2–O3", "group": "OH₂", "length_ang": 1.897, "bond_order": 0.52, "charge": -0.73, "hydrogen_bonds_accepted": 0, "angle_from_the_leaving_atom": 103}, {"atoms": "Ga2–O4", "group": "OH", "length_ang": 1.831, "bond_order": 0.69, "charge": -0.88, "hydrogen_bonds_accepted": 1, "angle_from_the_leaving_atom": 108}]}, {"point": "saddle 1", "what": "Between the two ends of its descents, Ga2–Cl7 forms and Ga2–As5 breaks.", "unstable_mode_per_cm": "74i", "that_mode_mostly_changes": ["Ga2–Cl7"], "free_energy_at_25_C_kJ_per_mol": {"ωB97M-V": -193.3, "PBE0-D3(BJ)": -192.6, "r²SCAN-D4": -186.3, "LC-ωPBE-D3(BJ)": -209.0, "ωB97M-V in C-PCM": -165.0}, "energy_without_thermal_terms_by_ωB97M-V_kJ_per_mol": -269.0, "centre": "Ga2", "centre's_charge": 1.17, "centre's_neighbours": [{"atoms": "Ga2–As5", "group": "AsH₂(Cl), which leaves", "length_ang": 2.602, "bond_order": 0.56, "charge": 0.62}, {"atoms": "Ga2–O1", "group": "OH", "length_ang": 1.826, "bond_order": 0.72, "charge": -0.93, "hydrogen_bonds_accepted": 0, "angle_from_the_leaving_atom": 96}, {"atoms": "Ga2–O3", "group": "OH", "length_ang": 1.814, "bond_order": 0.76, "charge": -0.93, "hydrogen_bonds_accepted": 0, "angle_from_the_leaving_atom": 99}, {"atoms": "Ga2–O4", "group": "OH₂", "length_ang": 1.933, "bond_order": 0.47, "charge": -0.72, "hydrogen_bonds_accepted": 0, "angle_from_the_leaving_atom": 94}, {"atoms": "Ga2–Cl7", "group": "Cl", "length_ang": 3.192, "bond_order": 0.18, "charge": -0.7, "hydrogen_bonds_accepted": 3, "angle_from_the_leaving_atom": 170}]}, {"point": "the products' complex", "molecules": "AsGaH₄O₂Cl₂ + 4 H₂O", "free_energy_at_25_C_kJ_per_mol": {"ωB97M-V": -302.2, "PBE0-D3(BJ)": -294.2, "r²SCAN-D4": -288.3, "LC-ωPBE-D3(BJ)": -312.1, "ωB97M-V in C-PCM": -290.9}, "energy_without_thermal_terms_by_ωB97M-V_kJ_per_mol": -380.2, "centre": "Ga2", "centre's_charge": 1.06, "centre's_neighbours": [{"atoms": "Ga2–As5", "group": "AsH₂(O), which leaves", "length_ang": 3.481, "bond_order": 0, "charge": 0.62}, {"atoms": "Ga2–O3", "group": "OH", "length_ang": 1.847, "bond_order": 0.63, "charge": -0.85, "hydrogen_bonds_accepted": 2}, {"atoms": "Ga2–Cl6", "group": "Cl", "length_ang": 2.209, "bond_order": 0.83, "charge": -0.42, "hydrogen_bonds_accepted": 0}, {"atoms": "Ga2–Cl7", "group": "Cl", "length_ang": 2.199, "bond_order": 0.85, "charge": -0.41, "hydrogen_bonds_accepted": 0}, {"atoms": "Ga2–O8", "group": "OH(As)", "length_ang": 1.913, "bond_order": 0.49, "charge": -0.76, "hydrogen_bonds_accepted": 0}]}], "barrier": {"at_25_C_kJ_per_mol": {"ωB97M-V": 9.3, "PBE0-D3(BJ)": 12.5, "r²SCAN-D4": 20.3, "LC-ωPBE-D3(BJ)": 9.4, "ωB97M-V in C-PCM": 10.9}, "range_over_the_methods_kJ_per_mol": 11.0, "that_range_as_percent_of_ωB97M-V's_barrier": 119, "by_ωB97M-V_it_runs": "from the separate reactants to the reactants' complex", "its_parts_by_ωB97M-V_kJ_per_mol": {"energy_in_a_vacuum": -141.6, "the_continuum": 77.3, "zero_point_energy": 12.9, "thermal_enthalpy": -4.9, "minus_T_times_entropy": 65.5}, "the_same_rise_by_the_structures'_B3LYP-D4_kJ_per_mol": -8.3}, "rates": [{"celsius": 25, "barrier_by_ωB97M-V_kJ_per_mol": 9.3, "log10_of_the_rate_per_second_with_1_mol_per_L_of_etchant": {"ωB97M-V": 11.2, "PBE0-D3(BJ)": 10.6, "r²SCAN-D4": 9.2, "LC-ωPBE-D3(BJ)": 11.1, "ωB97M-V in C-PCM": 10.9}}, {"celsius": 80, "barrier_by_ωB97M-V_kJ_per_mol": 21.5, "log10_of_the_rate_per_second_with_1_mol_per_L_of_etchant": {"ωB97M-V": 9.7, "PBE0-D3(BJ)": 10.4, "r²SCAN-D4": 9.1, "LC-ωPBE-D3(BJ)": 9.7, "ωB97M-V in C-PCM": 11.1}}], "net_reaction": {"about": "That bond's reaction with the neutral reagent, between separate molecules in the continuum with no explicit water, each at 1 mol/L but for water, which is pure. The path's own products may differ from these, as by taking up water. Against eight measured equilibria, ωB97M-V's net reactions are 28 kJ/mol (109%) too favourable for the four in which HF replaces a borate's OH, and 6 (47%) off on average for the rest.", "smiles": "ClCl + [OH][Ga]([OH])(<-[OH2])[AsH2] >> Cl[AsH2] + [OH][Ga]([OH])(<-[OH2])[Cl]", "free_energy_at_25_C_kJ_per_mol": {"ωB97M-V": -279.2, "PBE0-D3(BJ)": -272.1, "r²SCAN-D4": -277.8, "LC-ωPBE-D3(BJ)": -280.0, "CCSD(T)": -276.3, "ωB97M-V in C-PCM": -268.5}, "energy_without_thermal_terms_by_ωB97M-V_kJ_per_mol": -280.5}, "other_saddles_or_held_points": {"about": "These are the structures' own B3LYP-D4 energies, with no thermal terms, above the reactants' complex. None is on the paths above.", "list": [{"between": ["the products' complex", "an intermediate with the bond whole, and a new group other than water on the metal, after the oxidant has split"], "is_a_saddle": true, "energy_kJ_per_mol": -221.1, "changing_bonds_ang": ["Ga–As 2.83"]}]}, "starts_in_the_search": 6738, "doubts": ["Some of these results are doubtful; see the notes after them."], "series": ["Ga(OH)₂(H₂O) bound to an element of group V, in which what changes is the group that leaves", "M(OH)₂(H₂O)–AsH₂, in which what changes is the element M", "Ga(OH)₂(H₂O)–AsH₂ with each etchant"], "structures_ang": {"the separate cluster": ["O 1.204 1.830 0.206", "Ga 0.105 0.478 -0.433", "O -0.895 -0.061 1.330", "O -1.271 1.436 -1.225", "As 0.986 -1.588 -1.354", "H 2.050 1.479 0.519", "H -0.441 -0.756 1.840", "H -1.039 0.674 1.952", "H -1.886 0.853 -1.692", "H 1.527 -2.030 0.004", "H -0.340 -2.316 -1.146"], "the reactants' complex": ["O -0.243 -0.210 2.070", "Ga -0.988 -0.736 0.438", "O -1.150 0.876 -0.549", "O 0.583 -1.361 -0.618", "As -2.760 -2.381 0.254", "Cl -1.932 0.357 -2.746", "Cl -2.607 -0.111 -4.679", "O 2.349 0.417 2.272", "O 1.024 2.311 -1.275", "O 2.575 0.222 -0.435", "H -0.541 -0.782 2.793", "H -1.864 1.436 -0.207", "H 0.859 -2.275 -0.437", "H 1.424 -0.763 -0.555", "H -3.827 -1.344 0.594", "H -2.611 -2.815 1.710", "H 2.407 1.312 2.637", "H 1.374 0.204 2.247", "H 0.195 1.820 -1.036", "H 0.986 2.424 -2.237", "H 2.138 1.038 -0.785", "H 2.610 0.359 0.546"], "held point 1": ["O 0.708 -0.170 -1.738", "Ga -0.478 0.970 -0.840", "O -2.063 0.922 -1.847", "O -1.127 -0.147 0.698", "As 0.500 2.989 0.075", "Cl 3.346 0.873 2.241", "Cl 4.423 -0.689 2.973", "O 2.333 -1.748 -0.338", "O 0.596 -1.840 1.722", "O -3.313 -1.092 -0.563", "H 0.239 -0.726 -2.379", "H -2.514 1.780 -1.844", "H 1.766 -1.133 -0.888", "H -1.942 -0.647 0.424", "H -0.857 3.589 0.429", "H 0.558 3.686 -1.280", "H 3.191 -1.306 -0.257", "H 1.344 -1.821 1.066", "H -0.471 -0.800 1.104", "H 0.967 -1.526 2.560", "H -3.043 -0.330 -1.143", "H -4.163 -0.834 -0.176"], "intermediate 1": ["O 2.827 0.971 1.619", "Ga 1.683 0.297 0.373", "O 0.162 1.431 0.351", "O 2.133 0.040 -1.384", "As 0.757 -1.901 1.291", "Cl -1.108 -2.490 0.278", "Cl -3.936 0.907 -0.199", "O 0.005 -0.833 -2.827", "O -1.265 1.345 -1.754", "O -1.754 0.878 1.997", "H 3.630 0.433 1.704", "H -0.533 1.244 1.072", "H 0.828 -0.603 -2.323", "H 2.966 -0.447 -1.485", "H 1.552 -3.163 1.115", "H 0.306 -1.977 2.721", "H -0.297 -1.671 -2.445", "H -0.953 0.515 -2.195", "H -2.152 1.143 -1.363", "H -0.377 1.425 -0.536", "H -1.961 1.581 2.633", "H -2.513 0.876 1.356"], "saddle 1": ["O -1.462 1.030 1.592", "Ga -0.847 0.478 -0.036", "O -1.752 -0.243 -1.433", "O 1.021 -0.017 -0.075", "As -0.431 2.856 -1.006", "Cl 0.878 2.755 -2.785", "Cl -1.479 -2.168 1.633", "O 2.547 1.866 0.915", "O -1.487 -3.057 -1.366", "O 1.530 -2.341 0.960", "H -1.689 0.225 2.091", "H -1.667 -1.220 -1.484", "H 1.629 0.679 0.334", "H 1.278 -0.928 0.296", "H -1.558 3.660 -1.594", "H 0.314 3.909 -0.231", "H 2.629 1.807 1.880", "H 2.088 2.709 0.758", "H -1.539 -2.969 -0.387", "H -2.304 -3.514 -1.617", "H 1.698 -3.027 0.294", "H 0.602 -2.494 1.263"], "the products' complex": ["O 0.039 -0.836 1.877", "Ga -1.333 -0.536 -1.558", "O -1.363 1.187 -0.894", "O 2.375 0.639 1.559", "As 1.957 -1.612 -1.188", "Cl -3.084 -1.719 -0.915", "Cl -1.030 -0.652 -3.733", "O 0.157 -1.322 -0.653", "O 1.188 2.252 -0.458", "O -1.788 1.107 1.782", "H 1.591 1.687 0.235", "H -0.166 -1.559 2.489", "H -1.946 1.778 -1.396", "H 1.602 0.069 1.772", "H 1.972 -0.456 -2.182", "H 1.559 -2.619 -2.262", "H 0.112 -1.192 0.357", "H -1.721 1.197 0.795", "H -0.695 -0.162 1.960", "H -2.701 0.833 1.952", "H 0.298 1.867 -0.616", "H 2.977 0.049 1.079"]}, "notes_on_the_results": {"doubts": ["The highest point of the climb is the reactants' complex, and no saddle, so the barrier is only a rough one."]}, "run_times": ["search by a learned potential (OrbMol-v2) plus a model of solvation, 6 runs (11 to 22 atoms): 94 to 1,347 s each on 16 vCPUs (AMD EPYC, Intel Xeon).", "convergence of saddles, with the descents to their ends, by B3LYP-D4 in C-PCM water, in PySCF, 10 runs (22 atoms): 71 to 2,776 s each on 8 vCPUs (AMD EPYC, Intel Xeon).", "relaxation of the lowest candidates by B3LYP-D4 in C-PCM water, in PySCF, 3 runs (22 atoms): 132 to 515 s each on 8 vCPUs (AMD EPYC, Intel Xeon).", "vibrations by B3LYP-D4 in C-PCM water, in PySCF, 6 runs (22 atoms): 771 to 1,958 s each on 16 vCPUs (AMD EPYC, Intel Xeon).", "def2-TZVPD single points in PySCF, in four functionals in SMD water, and in ωB97M-V also in C-PCM and a vacuum, 11 runs (2 to 22 atoms): 28 to 1,013 s each on 4 vCPUs (AMD EPYC).", "relaxation of the lowest candidates by B3LYP-D4 in C-PCM water, in PySCF, 5 runs (2 to 11 atoms): 12 to 180 s each on 4 vCPUs (AMD EPYC).", "vibrations by B3LYP-D4 in C-PCM water, in PySCF, 5 runs (2 to 11 atoms): 7 to 272 s each on 4 vCPUs (AMD EPYC).", "search by a learned potential (OrbMol-v2) plus a model of solvation, 3 runs (2 to 9 atoms): 12 to 285 s each on 4 vCPUs (AMD EPYC)."]}